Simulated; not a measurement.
{"formula": "C18H24FeN14O6", "space_group": "R-3", "property": "electric field gradients and quadrupole couplings", "method": {"name": "r²SCAN+rVV10", "program": "dft", "known_error": "In our tests on 74 crystals, 83 quadrupole couplings of various elements lay typically 10% from the measured ones, and within 25% four times in five, though small ones can be far off."}, "notes": ["The gradients are for atoms at rest. Vzz is the tensor's principal value of largest size. A coupling is the size of eQVzz/h, for the isotope's tabulated quadrupole moment Q (Stone, IAEA, INDC(NDS)-0833, 2021). A site's number counts its element's sites in the structure's order.", "Our tests had no ²H, and no ¹⁴N in a molecule. Where water or a CH₃, NH₃ or NH₄ group turns, a measured coupling is an average, and can be far smaller."], "caution": "Some of these results are doubtful; see the notes after them.", "structure": {"cell": {"a": 12.077, "c": 13.932}, "sites": [["Fe", "3a", 0, 0, 0], ["C", "18f", 0.0047, 0.1623, 0.17], ["C", "18f", 0.0455, 0.4267, 0.8584], ["C", "18f", 0.06, 0.5041, 0.7135], ["O", "18f", 0.0484, 0.9291, 0.3937], ["N", "6c", 0, 0, 0.3936], ["N", "18f", 0.0228, 0.5756, 0.2205], ["N", "18f", 0.045, 0.1537, 0.079], ["H", "18f", -0.0005, 0.3728, 0.922], ["H", "18f", 0.0312, 0.5182, 0.6436], ["H", "18f", 0.0531, 0.9212, 0.7869], ["H", "18f", 0.0361, 0.8223, 0.5639]], "relaxed_in": "r²SCAN+rVV10", "starting_structure": "a measured one from the Crystallography Open Database"}, "values": {"sites": {"Fe": {"Vzz_1e21_V_per_m2": -0.81, "asymmetry": 0.0}, "C1": {"Vzz_1e21_V_per_m2": -1.91, "asymmetry": 0.16}, "C2": {"Vzz_1e21_V_per_m2": -2.38, "asymmetry": 0.36}, "C3": {"Vzz_1e21_V_per_m2": -1.62, "asymmetry": 0.37}, "O": {"Vzz_1e21_V_per_m2": 21.4, "asymmetry": 0.82, "isotope": "17O", "quadrupole_coupling_size_MHz": 13.2, "highest_NQR_line_MHz": 3.61}, "N1": {"Vzz_1e21_V_per_m2": -0.176, "asymmetry": 0.0, "Vzz_axis": "along c", "isotope": "14N", "quadrupole_coupling_size_MHz": 0.087, "highest_NQR_line_MHz": 0.065}, "N2": {"Vzz_1e21_V_per_m2": -3.54, "asymmetry": 0.59, "Vzz_axis": "at 89° to the line to its nearest atom, an H", "isotope": "14N", "quadrupole_coupling_size_MHz": 1.75, "highest_NQR_line_MHz": 1.57}, "N3": {"Vzz_1e21_V_per_m2": -4.82, "asymmetry": 0.52, "Vzz_axis": "at 52° to its shortest bond (to C)", "isotope": "14N", "quadrupole_coupling_size_MHz": 2.38, "highest_NQR_line_MHz": 2.1}, "H1": {"Vzz_1e21_V_per_m2": 3.0, "asymmetry": 0.09, "isotope": "2H", "quadrupole_coupling_size_MHz": 0.208, "highest_NQR_line_MHz": 0.161}, "H2": {"Vzz_1e21_V_per_m2": 2.93, "asymmetry": 0.1, "isotope": "2H", "quadrupole_coupling_size_MHz": 0.202, "highest_NQR_line_MHz": 0.157}, "H3": {"Vzz_1e21_V_per_m2": 2.96, "asymmetry": 0.09, "isotope": "2H", "quadrupole_coupling_size_MHz": 0.205, "highest_NQR_line_MHz": 0.158}, "H4": {"Vzz_1e21_V_per_m2": 2.91, "asymmetry": 0.14, "isotope": "2H", "quadrupole_coupling_size_MHz": 0.201, "highest_NQR_line_MHz": 0.158}}}, "ground_state": {"method": "r²SCAN+rVV10", "program": "dft", "energy_above_hull_meV_per_atom": 291, "magnetic_order": "none"}, "notes_on_the_results": {"notes": ["By Löwdin's projections, N1's p orbital along the axis of Vzz holds 1.17 electrons, and the two across it 0.98 each on average; N2's p orbital along the axis of Vzz holds 1.47 electrons, and the two across it 1.25 each on average; N3's p orbital along the axis of Vzz holds 1.48 electrons, and the two across it 1.23 each on average. These counts move charge from anions to cations, so they compare only between sites with like neighbours, and to about 0.03 electron. In our tests such counts followed large changes of a gradient, but not always those of about 10%.", "Where the asymmetry is near 1, Vzz's sign and axis say little.", "The remaining notes are on the crystal's structure and ground state.", "Its volume ends 10% smaller than in the measured structure from which it began. The calculation leaves out thermal and zero-point expansion.", "An atom of Fe has a shortest bond of 1.99 Å, against 2.20 in the starting structure. So it may have ended in a lower spin state than the real crystal's, and then the structure, moments and gap aren't the real one's.", "In our tests on crystals of molecules, so narrow a gap in r²SCAN+rVV10 was typically 40 to 50% narrower than HSE06's."]}, "run_times": {"this_property": ["r²SCAN+rVV10 single point with electric field gradients (63 atoms, 81 k-points): 12 s on 16 vCPUs (AMD EPYC).", "r²SCAN+rVV10 single point (63 atoms, 81 k-points): 29 s on 16 vCPUs (AMD EPYC).", "Together these used 11 vCPU-minutes."]}}